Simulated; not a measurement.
{"formula": "LuVO4", "space_group": "I4_1/amd", "property": "orbital make-up of the electronic states", "method": {"name": "r²SCAN, with Löwdin's projections of the states", "program": "our DFT code", "known_error": "In our tests on 61 crystals, our DFT code and VASP agreed within 0.05 eV on a centre and 1 point on a share nine times in ten, but another choice of orbitals often changes a share by 10 to 60% of itself, and typically moves a centre by 0.1 eV, or by 0.3 for an early metal's d and 0.7 for a metal's p."}, "notes": ["Our DFT code projects the states on free atoms' orbitals, made orthogonal by Löwdin's method, and our own script averages over energy, so counts and shares are approximate.", "A shell's centre is the mean energy of the middle 80% of its filled states, over all its element's atoms, and its marks are the means around their 10% and 90% points. Its count includes its share of the bonds, so a formally empty shell has one too.", "What a shell has below the lowest energy that is counted, as in the 2s bands of N, O and F, is left out, so its count can be short.", "Energies are from the valence-band top, and states are counted down to −12 eV. A shell may have gaps between its marks, so its centre is a mean and needn't be a level. Weight in a distant band can pull a mark far out, and the centre too.", "The shares of the highest filled and the lowest empty state are means over any states that are degenerate with them. Those within 0.3 eV can differ, since a flatter band nearby can outweigh that state.", "The rest of the states lies in shells that aren't named, such as most elements' outer s, or in no orbital, as between the atoms. Most metals' empty p shells aren't projected on, so their neighbours' counts and shares take in part of that weight.", "The d shell of Lu is wide enough to take in part of the neighbours' states, so its weight in the filled states can be too high.", "r²SCAN puts Lu's filled 4f levels too high, so their centre is too shallow, and their share of the highest filled states can be too high.", "These states are calculated without spin–orbit coupling, which would split Lu 4f.", "The remaining notes are on the crystal's structure and ground state.", "In our tests on thirteen oxides of pentavalent V, the gap in r²SCAN was from 13% narrower than the measured one to 30% wider, and more often wider."], "structure": {"origin_choice": 2, "cell": {"a": 7.017, "c": 6.214}, "sites": [["Lu", "4a", 0, 0.75, 0.125], ["V", "4b", 0, 0.25, 0.375], ["O", "16h", 0, 0.0632, 0.1995]], "relaxed_in": "r²SCAN", "starting_structure": "a measured one from the Crystallography Open Database"}, "values": {"filled_shells": {"Lu 5d": {"electrons_per_atom": 1.1, "centre_eV": -2.7, "lower_mark_eV": -3.9, "upper_mark_eV": -0.9}, "Lu 4f": {"electrons_per_atom": 14.0, "centre_eV": -1.48, "lower_mark_eV": -2.0, "upper_mark_eV": -1.0}, "V 3d": {"electrons_per_atom": 2.9, "centre_eV": -3.11, "lower_mark_eV": -4.0, "upper_mark_eV": -1.6}, "O 2p": {"electrons_per_atom": 4.8, "centre_eV": -2.05, "lower_mark_eV": -3.8, "upper_mark_eV": -0.4}}, "shares_within_0.3_eV_of_the_valence_band_top_percent": {"O 2p": 91, "Lu 4f": 7, "Lu 5d": 1, "the rest": 1}, "shares_within_0.3_eV_of_the_conduction_band_bottom_percent": {"V 3d": 71, "Lu 5d": 15, "O 2p": 13, "the rest": 1}, "shares_of_the_highest_filled_state_percent": {"O 2p": 99, "the rest": 1}, "shares_of_the_lowest_empty_state_percent": {"V 3d": 73, "Lu 5d": 19, "O 2p": 8}}, "ground_state": {"method": "r²SCAN", "program": "our DFT code", "energy_above_hull_meV_per_atom": 0, "magnetic_order": "none"}, "run_times": {"this_property": ["Our DFT code, r²SCAN single point with density of states (12 atoms, 6×6×6 k-mesh, 12×12×12 k-mesh for the density of states): 14 s on 16 vCPUs (AMD EPYC)."]}}